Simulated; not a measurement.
{"title": "Diffusion of Cr through Ta₂AlC, as an interstitial", "series": ["Cr in conducting carbides, between the sites", "Guests in Ta₂AlC, between the sites"], "method": "Plane-wave PAW DFT in our DFT code, in a neutral periodic cell of the ideal crystal, of fixed size, at 0 K, with no zero-point energy or spin–orbit coupling. The learned potential PET-OMat-S 1.0 proposed starting structures, and gives none of the values. r²SCAN relaxed them with quicker settings: a 2×2×2 k-mesh, a smearing of 0.2 eV, coarser grids, larger cores for a host's late metals, and plane waves that fade out around 390 eV. r²SCAN's energies are single points at those structures, on a 6×6×5 mesh (interpolated from a coarser one) with that cutoff at 510 eV and a search for lower electronic and magnetic states, and are extrapolated from a smearing of 0.1 eV to none. PBEsol, RPBE and optB86b-vdW gave single points on the coarse mesh, with spin only where r²SCAN has moments and with those structures stretched to each one's own lattice, and take r²SCAN's correction for the mesh. As a second code, VASP repeated r²SCAN's single points on the coarse mesh, at 600 eV and with its own PAW datasets, and takes the same correction. It's left out where its run seems to have lost the guest's moment, or didn't converge. Tantalum has 13 valence electrons.", "search": "The potential found 18 forms and tried 58 paths between them. r²SCAN then made 17 relaxations, screened the saddles that could matter by single points, and made 10 climbing-image elastic bands, from bent starts. No saddle's vibrations were calculated. The search lets the guest push out a host atom that stays near, but adds no other defect to the ideal crystal. This is diffusion through the perfect lattice, while in a real film grain boundaries are often much faster.", "definitions": "The migration barrier is the highest saddle of the lowest path found on which the guest can travel without end, over the defect's lowest form. The highest saddle over the guest's own element is the solution energy plus the barrier. The guest comes from body-centred cubic Cr, begun antiferromagnetic, whose atoms' moments, in μB, are 2.5 in r²SCAN, 0.0 in PBEsol, 1.4 in RPBE and 0.8 in optB86b-vdW. The host's formation energy takes its carbon from diamond. A relaxation volume is by how much the defect would swell the crystal at a fixed shape (which the bulk modulus also assumes), and directions are on the conventional cell's three axes.", "known_errors": "Interstitials' barriers in compounds haven't been checked against measurements. In tests, a final mesh 1.6 times as dense moved 9 barriers by 0.01 eV on average (0.4% of their size, and 0.03 eV at most), and 21 vacancies' formation energies by 0.03 eV on average (1.4% of their size, and 0.13 eV at most). Cells of twice the size moved 14 barriers by 0.09 eV on average (3.0% of their size, and 0.39 eV at most), and 12 vacancies' formation energies by 0.07 eV on average (2.3% of their size, and 0.29 eV at most). VASP in our DFT code's place moved 7 barriers by 0.01 eV on average (0.3% of their size, and 0.02 eV at most), and 4 vacancies' formation energies by 0.01 eV on average (0.3% of their size, and 0.02 eV at most). The search can miss a lower path or form. Of 53 routes that a test searched again, twice as hard and with other potentials, 4 ended with a saddle or a resting form over 0.1 eV lower, and 2 with one that much higher, by up to 23% of the barrier. ", "host": {"name": "Ta₂AlC", "structure": "layered MAX phase", "space_group": "P6_3/mmc (194)", "r²SCAN lattice constants, Å": [3.076, 3.076, 13.93], "r²SCAN bulk modulus, GPa": 205, "supercell": "128 sites, at least 12.3 Å from their images", "formation energy, eV per atom": {"r²SCAN": -0.62, "PBEsol": -0.58, "RPBE": -0.56, "optB86b-vdW": -0.57, "r²SCAN in VASP": -0.62}}, "values": {"migration barrier, eV": {"r²SCAN": 0.51, "PBEsol": 0.78, "RPBE": 0.67, "optB86b-vdW": 0.79}, "solution energy, eV": {"r²SCAN": 2.62, "PBEsol": 2.59, "RPBE": 2.47, "optB86b-vdW": 2.47, "r²SCAN in VASP": 2.59}, "highest saddle over the guest's own element, eV": {"r²SCAN": 3.13, "PBEsol": 3.37, "RPBE": 3.14, "optB86b-vdW": 3.26}, "directions": "That barrier is for travel within the (0 0 1) plane or any equivalent.", "migration barrier in all three dimensions (an upper bound), eV": {"r²SCAN": 6.68, "PBEsol": 6.24, "RPBE": 6.1, "optB86b-vdW": 6.16, "r²SCAN in VASP": 6.68}, "agreement": "r²SCAN, PBEsol, RPBE and optB86b-vdW put the migration barrier from 0.51 to 0.79 eV, a spread of 55% of r²SCAN's value."}, "rates": {"about": "Each is log₁₀ of a rate in s⁻¹, as ν exp(−E/kT) with that functional's energy. ν is 7.2 THz, the frequency in a sine-shaped well of the limiting hop's r²SCAN height, length and mass. That leaves out the entropy and the number of equivalent hops, which can add two or more decades, and an error of 0.1 eV is 0.75 decades at 400 °C.", "one interstitial's passages over the highest saddle": {"100 °C": {"r²SCAN": 6.0, "PBEsol": 2.4, "RPBE": 3.8, "optB86b-vdW": 2.2}, "400 °C": {"r²SCAN": 9.0, "PBEsol": 7.0, "RPBE": 7.8, "optB86b-vdW": 7.0}, "800 °C": {"r²SCAN": 10.5, "PBEsol": 9.2, "RPBE": 9.7, "optB86b-vdW": 9.2}}}, "the lowest form, in r²SCAN": {"form": "The guest lies off the sites, 0.96 Å from the nearest. Empty or shared site: Al (1.0 Å from the guest). An atom of Al lies off the sites, 2.28 Å from the guest.", "guest's nearest atoms' distances, Å": {"Al": [2.28, 2.4, 2.57, 2.88], "Ta": [2.63, 2.63, 2.79, 2.79]}, "guest's moment, μB": 0.95, "relaxation volume, Å³": 10.1, "atoms around the guest (x y z from it, Å)": "Al 1.44 -1.76 0.00; Al -1.54 1.84 0.00; Al 1.82 1.82 0.00; Ta -1.36 -0.03 -2.24; Ta -1.36 -0.03 2.24; Ta 1.73 -0.05 -2.19; Ta 1.73 -0.05 2.19; Al -2.73 -0.92 0.00; Ta 0.18 2.57 2.19; Ta 0.18 2.57 -2.19"}, "the highest saddle, in r²SCAN": {"on a hop in which": "an atom of Al moves 1.29 Å", "that atom's nearest atoms' distances, Å": {"Cr": [2.31], "Al": [2.54, 2.76, 2.88], "Ta": [2.65, 2.65, 2.87, 2.87]}, "guest's nearest atoms' distances, Å": {"Al": [2.31, 2.31, 2.36], "Ta": [2.78, 2.78, 2.83, 2.83, 2.91, 2.91]}, "guest's moment, μB": 3.1, "relaxation volume, Å³": 13.3, "atoms around the guest (x y z from it, Å)": "Al -1.94 -1.25 0.00; Al 0.58 2.24 0.00; Al 1.90 -1.40 0.00; Ta -1.49 0.72 2.23; Ta -1.49 0.72 -2.23; Ta 1.60 0.72 2.21; Ta 1.60 0.72 -2.22; Ta 0.05 -1.92 2.19; Ta 0.05 -1.92 -2.19; Al -2.97 1.62 0.00; C 0.05 -0.17 3.48; C 0.05 -0.17 -3.48"}, "path": {"about": "Energies here are r²SCAN's with the quicker settings, over form A, which is the lowest with the final ones. These hops can be repeated without end, and each round advances the guest by 3.08 Å along [1 1 0] on average.", "forms": {"A": {"energy, eV": 0.0, "form": "The guest lies off the sites, 0.96 Å from the nearest. Empty or shared site: Al (1.0 Å from the guest). An atom of Al lies off the sites, 2.28 Å from the guest."}, "B": {"energy, eV": 0.46, "form": "The guest lies off the sites, 1.76 Å from the nearest."}}, "hops": [{"from": "A", "to": "B", "in which": "an atom of Al moves 1.29 Å", "top, eV": 0.49}, {"from": "B", "to": "A", "in which": "an atom of Al moves 1.29 Å", "top, eV": 0.49}, {"from": "A", "to": "A", "in which": "the guest moves 1.44 Å", "top, eV": 0.28}]}, "run_times": ["r²SCAN relaxation of the perfect supercell, in our DFT code (128 atoms): 80 s on 16 vCPUs (AMD EPYC).", "r²SCAN single points at the full cutoff, on the fine mesh with a search for lower electronic states, and on the coarse mesh, in our DFT code (128 atoms): 576 s on 32 vCPUs (AMD EPYC).", "single points in PBEsol, RPBE, optB86b-vdW, in our DFT code (128 atoms): 122 s on 8 vCPUs (AMD EPYC).", "relaxations of a reference crystal or molecule in each functional, in our DFT code, 10 runs (1 to 8 atoms): 5 to 56 s each on 8 vCPUs (AMD EPYC, Intel Xeon).", "a search for forms and paths with the learned potential PET-OMat-S 1.0, which only proposes structures (129 atoms): 1,668 s on 8 vCPUs (AMD EPYC).", "a stretch of the search for the lowest path, which is many r²SCAN relaxations and elastic bands, in our DFT code (129 atoms): 1,130 s on one H100.", "r²SCAN single points at the full cutoff, on the fine mesh with a search for lower electronic states, and on the coarse mesh, in our DFT code, 4 runs (129 atoms): 39 to 50 s each on one H100.", "single points in PBEsol, RPBE, optB86b-vdW, in our DFT code (129 atoms): 94 s on one H100."]}